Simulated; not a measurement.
{"formula": "BaZn(CO3)F2", "space_group": "P6_3/m", "property": "effective masses", "method": {"name": "r²SCAN without spin–orbit coupling or phonons, as the bare bands' conductivity masses, averaged over each edge's carriers at 300 K", "program": "The DFT code and BoltzTraP2 26.3.1", "known_error": "Our tests don't cover masses that fail their checks, or that are from a gap under 0.1 eV."}, "notes": ["Carrier masses, by BoltzTraP2 on the DFT code's bands in r²SCAN without spin–orbit coupling, whose gap is 5.78 eV. They are averaged over the carriers in all of a band edge's valleys at 300 K, with one relaxation time. Below, k is in the reciprocal axes of the conventional cell. The figures in these notes are only a guide, and aren't given as values.", "The remaining notes are on the crystal's structure and ground state.", "The gap in r²SCAN is typically 20 to 30% too narrow, by our tests."], "caution": "Some of these results are doubtful; see the notes after them.", "structure": {"cell": {"a": 4.852, "c": 9.816}, "sites": [["Ba", "2b", 0, 0, 0], ["Zn", "2c", "1/3", "2/3", 0.25], ["C", "2d", "2/3", "1/3", 0.25], ["O", "6h", 0.3777, 0.1035, 0.25], ["F", "4f", "1/3", "2/3", 0.0457]], "relaxed_in": "r²SCAN", "starting_structure": "a measured one from the Crystallography Open Database"}, "values": {"electron_mass_mₑ": null, "hole_mass_mₑ": null}, "ground_state": {"method": "r²SCAN", "program": "dft", "energy_above_hull_meV_per_atom": 0, "magnetic_order": "none"}, "notes_on_the_results": {"notes": ["Electrons, whose edge lies at Γ: 0.53 mₑ in the ab plane and 0.59 along c, with a harmonic mean of 0.55. Their density-of-states mass, with all bands and valleys, is 0.54 mₑ. At the edge's own wavevector, the next band lies 0.38 eV higher. Among the states within 0.1 eV of the edge, that vertical distance falls to about 0.32 eV.", "Holes, whose edge lies at a point near k = (0.24, 0.09, 0.39): 22.6 mₑ in the ab plane and 35.7 along c, with a harmonic mean of 25.7. Their band comes within 0.02 eV of that edge at Γ, where the gap counts as direct. Their density-of-states mass, with all bands and valleys, is 43.8 mₑ. At the edge's own wavevector, the next band lies 0.01 eV lower. Among the states within 0.1 eV of the edge, that vertical distance falls to zero.", "These masses aren't settled, since they fail our usual checks: the holes' interpolated slopes are too far from the calculated ones."]}, "run_times": {"this_property": ["r²SCAN single point with band energies, 3 runs (16 atoms, 75 k-points): from 7 s (bands at 1 k-point) to 14 s (bands at 27 k-points) on 4 vCPUs, summing to 35 s.", "r²SCAN single point with band energies, 3 runs (16 atoms, 75 k-points): from 5 s (bands at 67 k-points) to 18 s (bands at 320 k-points) on 16 vCPUs (Intel Xeon), summing to 40 s.", "BoltzTraP2, band interpolation and Boltzmann transport (16 atoms, 4 bands, 96 irreducible k-points): 5 s on 4 vCPUs (Intel Xeon).", "Together these used 13 vCPU-minutes."]}}